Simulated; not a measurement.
{"formula": "La2GaAl", "space_group": "P4/mmm", "property": "optical response and colour of a metal", "method": {"name": "r²SCAN", "program": "dft", "known_error": "In our tests on 21 metals, its reflectance near 633 nm missed the measured one by 4 percentage points in the median, but by 19 to 28 in copper, TiN and AuAl₂, and in an earlier test by 38 in VN."}, "notes": ["The spectrum is that of independent particles, without local fields or spin–orbit coupling. The free electrons' damping isn't calculated, but taken as 0.1 eV. The transitions between bands are smeared by 0.1 eV, and their lifetimes, which would smooth peaks and dips, are left out.", "A reflectance is a flat surface's at normal incidence, and the colour is that of its mirror reflection in daylight. They and ε are means over polarisations. The film is free-standing and has that mean ε, and the sunlight is AM1.5G. The sphere is far smaller than the wavelength, and a value for a range is a mean over photon energy. The dip is the lowest clear local minimum from 390 to 750 nm, and its place is only rough.", "r²SCAN misplaces the f levels of La, so the transitions from or to them are unreliable.", "The lowest plasmon is taken as the first energy at which ε₁ rises through zero with an ε₂ under 2, or under 5 if that zero is sharp. The strongest peak of energy loss can lie far higher. Over 8 eV ε₁ often grazes zero, so the plasmon can be many eV wide, and another zero could have counted. Its energy hasn't been tested against measurement."], "values": {"unscreened_plasma_energy_of_free_electrons_eV": 3.38, "least_unscreened_plasma_energy_over_polarisations_eV": 3.22, "polarisation_of_plasmon_and_onset": "none, as they are those of the mean ε", "lowest_plasmon_eV": 12.26, "interband_onset_eV": null, "reflectance_percent": {"450 nm": 64, "550 nm": 61, "633 nm": 58, "650 nm": 60}, "permittivity_at_633_nm": {"ε1": -3.7, "ε2": 21}, "dip_in_reflectance": {"wavelength_nm": 600, "reflectance_percent": 56}, "interband_ε2": {"0.5 eV": 6.1, "0.75 eV": 25, "1 eV": 44, "1.25 eV": 55, "1.5 eV": 44, "2 eV": 21, "3 eV": 10, "5 eV": 6.0}, "plasmonic_quality_−ε1/ε2_at_633_nm": 0.18, "colour_CIELAB": {"L*": 82, "a*": -3, "b*": -4, "C*": 5}, "sunlight_absorbed_by_an_opaque_piece_percent": 37, "daylight_through_a_10_nm_film_percent": 17, "width_of_hyperbolic_range_eV": 0.0, "absorption_of_a_small_sphere_in_water_um2_per_um3": {"400 to 700 nm": 14, "700 to 1350 nm": 3.1}, "mean_interband_ε2_from_800_to_2500_nm": 37}, "structure": {"cell": {"a": 3.788, "c": 7.602}, "sites": [["La", "2g", 0, 0, 0.2461], ["Ga", "1c", 0.5, 0.5, 0], ["Al", "1d", 0.5, 0.5, 0.5]], "relaxed_in": "r²SCAN", "starting_structure": "a calculated one from the Alexandria database"}, "ground_state": {"method": "r²SCAN", "program": "dft", "energy_above_hull_meV_per_atom": 78, "magnetic_order": "none"}, "notes_on_the_results": {"notes": ["The free electrons' plasma energy is 3.38 eV (3.5 across c and 3.2 along c). The mean ε₁ first rises through zero at 0.48 eV, but with an ε₂ of 16 that is too damped to count as a plasmon. The lowest zero that is sharp, or has little loss, is the plasmon at 12.26 eV.", "Up to 8 eV, the mean ε₂ of the transitions between bands has local peaks of 55 at 1.2 eV and 6.1 at 5.2 eV. It is already over 1 at 0.3 eV, the lowest energy that is looked at, so no onset is given. A clear window, in which it stays under 1 just above the plasmon, is looked for only where the plasmon lies under 5 eV.", "Between 0.5 and 5 eV, a small sphere of it in water absorbs with its most prominent peak at 4.40 eV, where its cross-section for each volume is 117 μm² per μm³ and ε is −3.0 + 3.9i. The sphere's plasmon needs ε₁ near −3.5 and a small ε₂.", "The remaining notes are on the crystal's structure and ground state.", "Another structure of this formula, one from Alexandria in space group Amm2, lies 56 meV per atom below the crystal."]}, "run_times": {"this_property": ["r²SCAN single point with independent-particle optics (4 atoms, 512 k-points, 75 bands, k·p interpolation between the k-points): 59 s on 4 vCPUs (Intel Xeon)."]}}